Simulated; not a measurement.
{"formula": "CaTiO3", "space_group": "Pnma", "property": "point defect", "of": {"defect": "interstitial Ti"}, "method": {"name": "r²SCAN supercell at one k-point, searched from several starting structures in PBEsol, relaxed in VASP, given its energies by single points in our DFT code, corrected for its size, and set against HSE06's band edges", "program": "VASP 6.6.1 for the supercells' structures, with our DFT code for their energies, our DFT code for the band edges and the permittivity, and pydefect 0.10.1 for the correction", "known_error": "This sort of defect wasn't checked systematically, but donors' levels deeper than 0.1 eV were 0.4 eV from measured ones on average, and anion vacancies' 0.6 eV; formation energies were 0.5 eV off for Schottky and Frenkel pairs, nearly all in halides, and a like calculation of neutral oxygen vacancies was 0.8 eV off. All those tests but the oxygen vacancies' had VASP's energies for the supercells, and not our DFT code's. The cells weren't relaxed again in our DFT code, which would usually change the energies only slightly. A capture's relaxation and emission peak are more sensitive to that."}, "notes": ["Charges from +4 to +2 were calculated, in a supercell of 80 atoms whose images lie 10.7 Å apart. There, at one mean-value k-point, away from Γ, VASP relaxed eight defect structures with PBEsol, and then, with r²SCAN, the best at each charge that the defect held. A relaxation stops, often at its first step in the second functional, once it is predicted to gain under 4 meV more in the first or 8 meV in the second, and that gain is counted. One that runs out of steps may have up to 50 meV left. The size correction (after Kumagai and Oba) uses a static permittivity taken as over 200. In our DFT code's perturbation theory with r²SCAN a polar vibration is imaginary, at 34i cm⁻¹, so the crystal has no static permittivity of its own, and that vibration is taken as real and very soft.", "Where Ti has a partly filled d or f shell, its levels are less sure, since r²SCAN misplaces such a shell.", "Only its likeliest places were calculated, so a lower one may have been missed. Only the nearest neighbours are listed, so longer bonds may be left out. In such a compound of Ti, HSE06's gap may be too wide as well as too narrow, and the levels' depths err with it. The edges' error also passes into the formation energies of charged states, and of those with a shallow or localised carrier.", "The remaining notes are on the crystal's structure and ground state.", "The gap in r²SCAN is typically 20 to 30% too narrow, by our tests."], "caution": "Some of these results are doubtful; see the notes after them.", "structure": {"cell": {"a": 5.451, "b": 7.624, "c": 5.362}, "sites": [["Ca", "4c", 0.042, 0.25, 0.4913], ["Ti", "4a", 0, 0, 0], ["O", "4c", 0.481, 0.25, 0.5768], ["O", "8d", 0.21, 0.5403, 0.7094]], "relaxed_in": "r²SCAN", "starting_structure": "a measured one from the Crystallography Open Database"}, "values": {"host_band_gap_eV": 3.92, "stable_charges": [4, 3, 2], "further_charges_may_be_stable": true, "transition_levels": [{"charges": "+4/+3", "above_valence_band_eV": 3.58, "below_conduction_band_eV": 0.35, "kind": "electron localised at the defect"}, {"charges": "+3/+2", "above_valence_band_eV": null, "below_conduction_band_eV": null}], "formation_energy_with_fermi_level_at_valence_band_top_eV": {"+4": -11.94, "+3": -8.36, "+2": null}, "formation_energy_with_fermi_level_in_mid_gap_eV": -4.09, "growth_for_these_energies": {"favours_the_defect": "most", "chemical_potentials_from_elements_at_0_K_eV": {"Ti": -0.45}, "in_equilibrium_with": ["solid TiO from the Materials Project", "solid Ca₂TiO₄ (structure by analogy)"]}, "opposite_growth": {"chemical_potentials_from_elements_at_0_K_eV": {"Ti": -8.57}, "in_equilibrium_with": ["O₂ gas at 1000 K and 1 bar", "solid Ca₂TiO₄ (structure by analogy)"], "adds_to_formation_energy_eV": 8.12}, "unpaired_electrons": {"+4": 0, "+3": 1}, "capture_of_a_carrier": {"charge_before": 3, "captures": "hole", "zero_phonon_line_eV": 3.58, "relaxation_energy_eV": 0.96, "mean_phonon_energy_meV": 74, "huang_rhys_factor": 13.0, "classical_barrier_to_nonradiative_capture_eV": 1.77, "emission_peak_if_radiative_eV": 2.61, "emission_width_at_300_K_eV": 0.67}}, "ground_state": {"method": "r²SCAN", "program": "our DFT code", "energy_above_hull_meV_per_atom": 0, "magnetic_order": "none"}, "notes_on_the_results": {"notes": ["By its imaginary polar vibration the perfect crystal would distort at 0 K, and these numbers are for the undistorted form.", "Aligned by the mean electrostatic potential, HSE06's valence-band top lies 0.67 eV below r²SCAN's, and its conduction-band bottom 0.44 eV above r²SCAN's, whose gap is 2.81 eV with the supercell's settings. Unless it is said below, a deep level stays put while those edges move, so its depth changes by that edge's shift.", "The formation energies and levels are from single points in our DFT code with r²SCAN, at the same k-point, on the structures that VASP relaxed: the perfect cell's and the defect's at charges of +4, +3 and +2, and also as the trapped electron distorts it. The elements' energies are our DFT code's too, as the chemical potentials are. The structures, the spins, the orbitals that decide which states count, the band masses and the relaxation that follows a capture are VASP's. So are r²SCAN's own gap and band edges above, and the energy by which the perfect crystal traps a carrier, which therefore compares only roughly with the energies here.", "At the level (+4/+3) the electron is localised on a pair of Ti that were 2.69 Å apart. Its energy is taken from the orbital that it fills, in the distorted cell with that orbital empty, since r²SCAN would spread it out, and moves with the conduction-band bottom from r²SCAN to HSE06. The level (+3/+2) isn't given: a further electron may well be held like the one before it, but this method can't show how deeply. It isn't known whether the defect can turn negative.", "At a charge of +4, it has 4 O at 1.77 to 1.93 Å, and one Ca atom has moved 0.8 Å away from it. At a charge of +3 the defect has the localised electron. It is shared by two Ti, which close from 2.69 to 2.53 Å and hold 48% and 25% of its orbital.", "From its element at 0 K, whatever else that would form, it costs 0.45 eV less.", "At a charge of +3 the defect can capture a hole from the valence-band top, which frees 3.58 eV. The atoms then move, by 1.6 amu^½ Å in mass-weighted distance, and give 0.96 eV to phonons, so the emission peaks at 2.61 eV. Of that relaxation, 0.38 eV is the correction for the cell's size, mostly for the ions' polarisation beyond it. The motion and its forces are only those within the cell. By the forces that set off that motion, the phonons' mean energy is 74 meV, and so the Huang–Rhys factor is 13. That makes the band 0.63 eV wide at half its height in the cold, and 0.67 eV at 300 K. The two states' parabolas cross 1.8 eV up, which is the classical barrier to capture without light. Any error in HSE06's gap passes into these energies. Stiff modes rule the phonons' mean energy, so the Huang–Rhys factor is a lower bound. The hole is taken from its band's edge, though by this method it first traps itself in this crystal, by 0.49 eV, which would lower the zero-phonon line by as much. In our tests in GaN, this method's emission peaks were 0.15 to 0.9 eV too low.", "These further numbers aren't settled. By r²SCAN's own states, at +4, +3 and +2, without the trapped one, (+3/+2) lies 0.86 eV inside the conduction band.", "Whether a charge more negative than +2 is stable isn't known, since that turns on an energy that this method can't give.", "These numbers aren't settled, and are only for information. With the Fermi level at the valence-band top, the formation energy came out at −4.44 eV or less at a charge of +2, −0.52 eV or less at +1 and 3.40 eV or less at 0. A bound isn't a run's energy, but that of the next charge with a weakly bound carrier added.", "O₂ is taken as no richer than at 1000 K and 1 bar, and all else is at 0 K. With the Fermi level less than 2.98 eV above the valence-band top its energy is below zero, so it would form until it had pushed the Fermi level back."]}, "run_times": {"this_property": ["Our DFT code, r²SCAN single point, 6 runs: from 8 s (20 atoms, 36 k-points) to 1.9 min (81 atoms, 1 k-point, spin-polarised, charged cell) on 4 vCPUs, summing to 6.5 min.", "Our DFT code, HSE06 single point with band energies (20 atoms, 54 k-points, bands at 3 k-points): 67 s on 16 vCPUs (AMD EPYC).", "Our DFT code, r²SCAN single point with band energies, 2 runs (20 atoms, 96 k-points): 12 s (bands at 14 k-points) and 17 s (bands at 4 k-points) on 4 vCPUs.", "Our DFT code, r²SCAN DFPT Γ-point phonons, permittivity and Born charges with their ground state (20 atoms, 72 k-points, further k-points of its own for the field's response): 75 s on 16 vCPUs (AMD EPYC).", "Our DFT code, r²SCAN DFPT Γ-point phonons with their ground state (20 atoms, 280 k-points): 2.1 min on 16 vCPUs (AMD EPYC).", "pydefect, finite-size charge corrections, 17 runs: 2 to 3 s each on 4 vCPUs, summing to 41 s.", "Its runs, timed or not, include those on the perfect crystal, and any on an element, but not those behind its hull of competing phases."]}}